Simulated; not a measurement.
{"formula": "Rb2BaP2O6", "space_group": "C2/m", "property": "refractive index and optical absorption", "method": {"name": "r²SCAN by independent particles, moved to HSE06's gap, without excitons, local fields, phonons or spin–orbit coupling", "program": "dft", "known_error": "In our tests on 54 crystals with direct gaps over 1.2 eV, it missed the refractive index measured below the gap by 3% on average, while Abbe numbers were about a quarter too high, and absorption near the edge was often only half the measured."}, "notes": ["Coordinates of k are in the reciprocal axes of the conventional cell.", "The remaining notes are on the crystal's structure and ground state.", "The gap in r²SCAN is typically 20 to 30% too narrow, by our tests."], "structure": {"cell": {"a": 10.731, "b": 6.114, "c": 7.239, "beta": 123.43}, "sites": [["Rb", "4i", 0.213, 0, 0.6946], ["Ba", "2a", 0, 0, 0], ["P", "4i", 0.4636, 0, 0.3257], ["O", "4i", 0.2924, 0, 0.1853], ["O", "8j", 0.0284, 0.2916, 0.2908]], "relaxed_in": "r²SCAN", "starting_structure": "a calculated one from the Alexandria database"}, "values": {"refractive_index_at_long_wavelengths": 1.64, "electronic_permittivity": 2.7, "refractive_index_at_589_nm": 1.66, "birefringence_at_long_wavelengths": 0.003, "birefringence_at_589_nm": 0.004, "abbe_number": 56, "onset_of_direct_absorption_at_1_per_μm_eV": 6.42, "onset_above_band_gap_eV": 0.42, "onset_of_direct_absorption_at_10_per_μm_eV": 7.05, "direct_absorption_at_589_nm_per_μm": 0, "efficiency_of_an_ideal_solar_cell_0.5_μm_thick_by_direct_absorption_percent": 0.0}, "ground_state": {"method": "r²SCAN", "program": "dft", "energy_above_hull_meV_per_atom": 31, "magnetic_order": "none"}, "notes_on_the_results": {"notes": ["Every transition is moved up by 0.86 eV, which makes the least direct gap 6.40 eV, as in HSE06. The band gap in HSE06 is 6.00 eV, and without phonons nothing is absorbed between the two.", "The transition across r²SCAN's least direct gap, at a point near k = (0.19, 0, −0.23), is weak: its Kane energy 2|p|²/m is 0.68 eV, as a mean over polarisations. The first transition at that point whose mean Kane energy is 1 eV or more lies 1.57 eV higher.", "Some polarisation reaches 1 per μm at 6.40 eV, and at 6.93 eV all of them do, a spread of 0.53 eV. The first polarisation lies at 13° from c and the last at 22° from a, 89° apart.", "Up to 13 eV, the mean ε₂, smoothed by 0.1 eV, has peaks of 2.8 at 8.5 eV, 3.0 at 9.7 eV and 2.2 at 12.2 eV.", "The onsets share the error of HSE06's gap. In our tests on crystals other than halides to which it gave 4 to 6 eV, HSE06 missed 14 measured band gaps by 0.4 eV on average, nearly always too narrow, and 28 edges of absorption by as much, either way."]}, "run_times": {"this_property": ["HSE06 single point with band energies (11 atoms, 3×3×3 k-mesh, bands at 6 k-points): 10 s on 16 vCPUs (Intel Xeon).", "r²SCAN single point with independent-particle optics (11 atoms, 100 k-points, 85 bands, k·p interpolation between the k-points): 29 s on 4 vCPUs (Intel Xeon).", "r²SCAN single point with independent-particle optics (11 atoms, 100 k-points, 1 k-point for the optics, 32 empty bands): 15 s on 4 vCPUs (Intel Xeon).", "Together these used 5.6 vCPU-minutes."]}}